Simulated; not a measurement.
{"formula": "Cu3Au", "space_group": "Pm-3m", "property": "sound speeds, the Debye temperature, and rough estimates of the thermal conductivity", "method": {"name": "Christoffel's equation for sound, starting from the crystal as relaxed in rev-vdW-DF2", "program": "VASP 6.6.1", "run_in": "rev-vdW-DF2", "by_quantity": ["Debye temperature, longitudinal speed of sound, transverse speed of sound: rev-vdW-DF2, from the elastic constants"], "in_general": "The elastic constants, from strained cells in the ground state's own method, give the speeds and the Debye temperature. Cahill's model gives the conductivity of a glass, and Slack's formula a rough one for the crystal, with no scattering calculated and the anharmonicity guessed from Poisson's ratio. In our test on 51 measured crystals, with r²SCAN's elastic constants, Slack's was typically off by a factor of 2.6, either way. The ground state's own program gives the stresses. Our own scripts fit the elastic constants to them, and apply the published formulas."}, "structure": {"cell": {"a": 3.758}, "sites": [["Cu", "3c", 0, 0.5, 0.5], ["Au", "1a", 0, 0, 0]], "relaxed_in": "rev-vdW-DF2", "starting_structure": "a measured one from the Crystallography Open Database"}, "values": {"longitudinal_sound_speed_of_a_polycrystal_in_km/s": 4.17, "shear_sound_speed_of_a_polycrystal_in_km/s": 1.97, "Debye_mean_of_the_sound_speeds_in_km/s": 2.19, "highest_sound_speed_in_any_direction_in_km/s": 4.43, "lowest_sound_speed_in_any_direction_in_km/s": 1.51, "acoustic_impedance_of_a_polycrystal_in_MRayl": 50.6, "Debye_temperature_from_the_elastic_constants_in_K": 275, "least_lattice_thermal_conductivity_at_300_K_by_Cahill's_model_in_W/(m_K)": 0.75, "lattice_thermal_conductivity_at_300_K_by_Slack's_formula_in_W/(m_K)": null}, "notes_on_the_results": {"notes": ["Sound, from the elastic constants by VASP's rev-vdW-DF2: in a polycrystal 4.17 km/s lengthwise and 1.97 in shear, from a bulk modulus of 149 GPa, a shear modulus of 47.0 GPa and a density of 12.13 g/cm³. Its acoustic impedance is 50.6 MRayl.", "The three waves' speeds in km/s are 3.91, 2.35 and 2.35 along a. Over all directions they range from 1.51 to 4.43.", "Debye temperature: 275 K, from a mean speed of 2.19 km/s, which is over the single crystal's directions and weights the slowest waves most.", "Cahill's model gives 0.75 W/(m K) at 300 K for the conductivity that its lattice would have as a glass, which is roughly the least that it could have.", "In rev-vdW-DF2 it is a metal, whose electrons carry and scatter heat, so Slack's estimate is left out."]}, "run_times": {"this_calculation": ["The learned potential PET-OMat, finite-difference Hessian to precondition DFT's relaxation, 2 runs (4 atoms): 1 s each on 4 vCPUs (AMD EPYC).", "VASP, rev-vdW-DF2 relaxation in a fixed cell for the elastic constants, 2 runs (4 atoms, 20×20×20 k-mesh, 1 step): 5.6 to 6.5 min each on 16 vCPUs (AMD EPYC).", "Together these used 3.2 vCPU-hours."]}}